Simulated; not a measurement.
{"formula": "NaCaAlCl6", "space_group": "P312", "property": "band gap", "method": {"name": "HSE06, without phonons or spin–orbit coupling, but for the values that name the coupling", "program": "dft"}, "notes": ["Coordinates of k are in the reciprocal axes of the conventional cell."], "values": {"band_gap_eV": 5.93, "gap_type": "direct", "valence_top_at": "Γ", "conduction_bottom_at": "Γ", "least_direct_gap_eV": 5.93, "band_gap_with_spin_orbit_eV": 5.92}, "structure": {"cell": {"a": 6.539, "c": 5.924}, "sites": [["Na", "1a", 0, 0, 0], ["Ca", "1d", "1/3", "2/3", 0.5], ["Al", "1f", "2/3", "1/3", 0.5], ["Cl", "6l", 0.3765, 0.0421, 0.7306]], "relaxed_in": "r²SCAN+rVV10", "starting_structure": "a calculated one from the Alexandria database"}, "ground_state": {"method": "r²SCAN+rVV10", "program": "dft", "energy_above_hull_meV_per_atom": 45, "band_gap_eV": 5.16, "magnetic_order": "none"}, "notes_on_the_results": {"notes": ["The valence bands are as high at a point near k = (0.19, 0, 0), to within 0.01 eV.", "The gap with spin–orbit coupling is HSE06's, less the 0.01 eV that the coupling takes from the gap in r²SCAN on this structure."], "on_the_method": {"known_error": "In our tests on ten ionic halides to which it gave 4 to 6 eV, HSE06 was 1.1 to 2.6 eV narrower than the measured band gap."}}, "run_times": {"this_property": ["HSE06 single point with band energies (9 atoms, 36 k-points, bands at 6 k-points): 25 s on 16 vCPUs (Intel Xeon).", "r²SCAN single point, 2 runs (9 atoms): 5 s (4×4×4 k-mesh) and 11 s (252 k-points) on 4 vCPUs (Intel Xeon).", "r²SCAN single point with band energies, 2 runs (9 atoms, 4×4×4 k-mesh): 7 s (bands at 15 k-points) and 15 s (bands at 63 k-points) on 4 vCPUs (Intel Xeon).", "r²SCAN+SOC single point with band energies (9 atoms, 4×4×4 k-mesh, with a search for the band edges over many further k-points): 10 s on 16 vCPUs (Intel Xeon).", "Together these used 12 vCPU-minutes.", "Of these, the runs added for a study of the band edges with spin–orbit coupling (methods run: r²SCAN, r²SCAN+SOC) used 5.2 vCPU-minutes.", "A calculation may also rest on runs that weren't added for it."]}}